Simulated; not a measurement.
{"formula": "Rb2PmSmTe4", "space_group": "P2/m", "property": "Bader charges", "method": {"name": "r²SCAN+rVV10, with Bader's analysis of the density", "program": "our DFT code", "known_error": "In our tests on ten compounds of lanthanides with 4f in the core, our DFT code's charge on the lanthanide was 0.03 to 0.08 e higher than VASP's, and no other element's differed by more."}, "notes": ["A Bader charge is not an oxidation state: in a salt it's usually smaller, and in an alloy it also counts how the atoms share the space.", "Our own script averages the atoms' charges, and gives any maximum of the density on a bond between two like atoms of a non-metal or metalloid to those atoms.", "The values leave out spin–orbit coupling.", "The remaining notes are on the crystal's structure and ground state.", "Pm and Sm are calculated as trivalent, with their 4f electrons held in the core, so those moments and levels are left out. Their PAW files are pslibrary's, regenerated with an added f projector that was set by agreement with VASP.", "Sm's empty 4f level may really lie below the conduction band, and narrow the gap.", "The gap in r²SCAN+rVV10 is typically 20 to 30% too narrow, by our tests.", "With spin–orbit coupling a gap in r²SCAN+rVV10 is usually too narrow, so it needn't be nearer the real one than the gap without.", "The ground state's values with spin–orbit coupling are our DFT code's without it, plus the changes that VASP finds in r²SCAN, since our DFT code can't add it with our PAW files that hold 4f electrons in the core."], "caution": "The crystal's structure or ground state is in some doubt; see the notes after the results.", "structure": {"cell": {"a": 7.911, "b": 4.567, "c": 8.849, "beta": 107.34}, "sites": [["Rb", "1a", 0, 0, 0], ["Rb", "1e", 0.5, 0.5, 0], ["Pm", "1f", 0, 0.5, 0.5], ["Sm", "1g", 0.5, 0, 0.5], ["Te", "2m", 0.2368, 0, 0.7066], ["Te", "2n", 0.266, 0.5, 0.2941]], "relaxed_in": "r²SCAN+rVV10", "starting_structure": "a calculated one from the Alexandria database"}, "values": {"mean_charges_e": {"Rb": 0.78, "Pm": 1.78, "Sm": 1.79, "Te": -1.28}, "mean_basin_volumes_Å3": {"Rb": 29.7, "Pm": 20.9, "Sm": 20.3, "Te": 51.1}}, "ground_state": {"method": "r²SCAN+rVV10", "program": "our DFT code", "energy_above_hull_meV_per_atom": 0, "magnetic_order_without_4f_moments": "none"}, "notes_on_the_results": {"notes": ["The remaining notes are on the crystal's structure and ground state.", "The ground state's band edges weren't searched for again with spin–orbit coupling, so its gap with that may be too wide."]}, "run_times": {"this_property": ["Our DFT code, r²SCAN+rVV10 single point with Bader charges (8 atoms, 140 k-points): 45 s on 4 vCPUs (Intel Xeon)."]}}